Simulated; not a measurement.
{"formula": "Y2NiIr", "space_group": "Fm-3m", "property": "optical response and colour of a metal", "method": {"name": "r²SCAN", "program": "dft", "known_error": "In our tests on 21 metals, its reflectance near 633 nm missed the measured one by 4 percentage points in the median, but by 19 to 28 in copper, TiN and AuAl₂, and in an earlier test by 38 in VN."}, "notes": ["The spectrum is that of independent particles, without local fields or spin–orbit coupling. The free electrons' damping isn't calculated, but taken as 0.1 eV. The transitions between bands are smeared by 0.1 eV, and their lifetimes, which would smooth peaks and dips, are left out.", "A reflectance is a flat surface's at normal incidence, and the colour is that of its mirror reflection in daylight. They and ε are means over polarisations. The film is free-standing and has that mean ε, and the sunlight is AM1.5G. The sphere is far smaller than the wavelength, and a value for a range is a mean over photon energy. The dip is the lowest clear local minimum from 390 to 750 nm, and its place is only rough.", "The lowest plasmon is taken as the first energy at which ε₁ rises through zero with an ε₂ under 2, or under 5 if that zero is sharp. The strongest peak of energy loss can lie far higher. Over 8 eV ε₁ often grazes zero, so the plasmon can be many eV wide, and another zero could have counted. Its energy hasn't been tested against measurement."], "caution": "The crystal's structure or ground state is in some doubt; see the notes after the results.", "values": {"unscreened_plasma_energy_of_free_electrons_eV": 5.41, "lowest_plasmon_eV": 10.78, "interband_onset_eV": null, "reflectance_percent": {"450 nm": 37, "550 nm": 38, "633 nm": 50, "650 nm": 51}, "permittivity_at_633_nm": {"ε1": -3.1, "ε2": 10}, "dip_in_reflectance": {"wavelength_nm": 420, "reflectance_percent": 35}, "interband_ε2": {"0.5 eV": 43, "0.75 eV": 40, "1 eV": 32, "1.25 eV": 17, "1.5 eV": 12, "2 eV": 9.5, "3 eV": 9.7, "5 eV": 10}, "plasmonic_quality_−ε1/ε2_at_633_nm": 0.3, "colour_CIELAB": {"L*": 70, "a*": 7, "b*": 5, "C*": 8}, "sunlight_absorbed_by_an_opaque_piece_percent": 42, "daylight_through_a_10_nm_film_percent": 43, "absorption_of_a_small_sphere_in_water_um2_per_um3": {"400 to 700 nm": 21, "700 to 1350 nm": 7.1}, "mean_interband_ε2_from_800_to_2500_nm": 29}, "structure": {"cell": {"a": 6.792}, "sites": [["Y", "8c", 0.25, 0.25, 0.25], ["Ni", "4a", 0, 0, 0], ["Ir", "4b", 0.5, 0.5, 0.5]], "relaxed_in": "r²SCAN", "starting_structure": "a calculated one from the Materials Project"}, "ground_state": {"method": "r²SCAN", "program": "dft", "energy_above_hull_meV_per_atom": 39, "magnetic_order": "none"}, "notes_on_the_results": {"notes": ["The mean ε₁ first rises through zero at 2.20 eV, but with an ε₂ of 8.7 that is too damped to count as a plasmon. The lowest zero that is sharp, or has little loss, is the plasmon at 10.78 eV.", "Up to 8 eV, the mean ε₂ of the transitions between bands has local peaks of 49 at 0.6 eV, 13 at 4.0 eV and 11 at 5.1 eV. It is already over 1 at 0.3 eV, the lowest energy that is looked at, so no onset is given. A clear window, in which it stays under 1 just above the plasmon, is looked for only where the plasmon lies under 5 eV.", "Between 0.5 and 5 eV, a small sphere of it in water absorbs with its most prominent peak at 4.76 eV, where its cross-section for each volume is 51 μm² per μm³ and ε is 0.17 + 8.5i. The sphere's plasmon needs ε₁ near −3.5 and a small ε₂.", "The remaining notes are on the crystal's structure and ground state.", "Another structure of this formula, one from OQMD in space group P2_1/m, lies 33 meV per atom below the crystal."]}, "run_times": {"this_property": ["r²SCAN single point with independent-particle optics (4 atoms, 9×9×9 k-mesh, 74 bands, k·p interpolation between the k-points): 28 s on 4 vCPUs (Intel Xeon)."]}}